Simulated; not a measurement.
{"formula": "SrHf(AsO4)2", "space_group": "C2/m", "property": "elastic stiffness", "method": {"name": "r²SCAN, from the stresses under strains of about 1% with the atoms relaxed, at 0 K", "program": "dft", "known_error": "In our tests of r²SCAN on semiconductors and insulators without moments, the bulk modulus was typically 6% from the measured one (167 crystals), and the shear modulus 4%, mostly too high (57)."}, "notes": ["The constants are the independent ones, in Voigt's notation, with x along a and y in the plane of a and b.", "The first three moduli are a polycrystal's, as Hill's means of Reuss's and Voigt's bounds, and they give the sound speeds and the Debye temperature. The hydrostatic bulk modulus is a single crystal's, in the limit of zero pressure. The minimum conductivity is Cahill's estimate of what vibrations alone would carry in the same solid fully disordered, at high temperature, and isn't the crystal's.", "An elastically stable crystal can still have unstable vibrations.", "The values leave out spin–orbit coupling.", "The remaining notes are on the crystal's structure and ground state.", "The gap in r²SCAN is typically 20 to 30% too narrow, by our tests."], "caution": "Some of these results are doubtful; see the notes after them.", "structure": {"cell": {"a": 8.433, "b": 5.583, "c": 7.578, "beta": 92.24}, "sites": [["Sr", "2a", 0, 0, 0], ["Hf", "2c", 0, 0, 0.5], ["As", "4i", 0.3667, 0, 0.7268], ["O", "4i", 0.2374, 0, 0.5525], ["O", "4i", 0.2939, 0, 0.9258], ["O", "8j", 0.0193, 0.2503, 0.296]], "relaxed_in": "r²SCAN", "starting_structure": "a calculated one, made by putting other elements into a structure from the Materials Project or the Crystallography Open Database and relaxing it with the learned potential PET-OMat"}, "values": {"bulk_modulus_GPa": 57.5, "shear_modulus_GPa": 38.1, "young_modulus_GPa": 93.6, "poisson_ratio": 0.23, "elastically_stable": true, "elastic_constants_GPa": {"C11": 74.0, "C12": 43.4, "C13": 24.9, "C22": 188, "C23": 52.7, "C33": 104, "C44": 55.7, "C55": 38.0, "C66": 32.6, "C15": -19.5, "C25": -20.0, "C35": -11.0, "C46": -14.9}, "density_g_per_cm3": 5.07, "hydrostatic_bulk_modulus_GPa": 47.5, "bulk_modulus_bounds_GPa": [47.5, 67.6], "shear_modulus_bounds_GPa": [34.6, 41.6], "universal_anisotropy_index": 1.4, "bulk_over_shear_modulus": 1.51, "young_moduli_along_x_y_z_GPa": [56.6, 146, 86.6], "linear_compressibilities_along_x_y_z_per_TPa": [12.8, 1.44, 6.79], "longitudinal_sound_speed_km_per_s": 4.62, "transverse_sound_speed_km_per_s": 2.74, "mean_sound_speed_km_per_s": 3.04, "debye_temperature_K": 368, "minimum_lattice_thermal_conductivity_W_per_m_K": 0.93}, "ground_state": {"method": "r²SCAN", "program": "dft", "energy_above_hull_meV_per_atom": 7, "magnetic_order": "none"}, "notes_on_the_results": {"notes": ["The crystal is so anisotropic that its polycrystal's bulk modulus, and what follows from that, is only a rough guide."]}, "run_times": {"this_property": ["r²SCAN relaxation in a fixed cell for the elastic constants, 9 runs (12 atoms, 108 k-points): from 9 s (2 steps) to 18 s (5 steps) on 16 vCPUs (AMD EPYC), summing to 2.3 min."]}}